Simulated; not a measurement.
{"material": "amorphous SiO₂/largely crystalline HfO₂ with an oxide layer of 50% Ce and 50% Yb, at 3.6×10¹⁴ cations/cm²", "family": "thinner and thicker dipole layers between amorphous silica and largely crystalline hafnia", "design": {"dopant": "Ce", "codopant": "Yb", "share": 50, "cations": 4}, "added_cations_1e14_per_cm2": {"Ce": 1.81, "Yb": 1.81}, "method": "Learned potentials made this structure. NEP89 quenched the two films, and PET-MAD relaxed them, and then, with every mass set to 25 u, melted the middle of the stack at 5000 K, held it at 3200 K for 4.5 ps, cooled it to 1400 K in 9 ps and then to 100 K, and relaxed it. r²SCAN in VASP at 420 eV (PAW, Γ point, dipole correction) then relaxed it for up to 12 steps, towards 0.12 eV/Å. Atoms tagged 0 stayed where the potentials put them, and those tagged 2 moved as one body. A threshold shift is the vacuum step of a blank, which is the same stack with a layer of HfO₂, less this stack's. The learned potential is poor for open 4f shells, so it melted Lu in place of Yb, and only the DFT relaxation tells the two apart. There Yb is trivalent, with its 4f electrons held in the core, so their levels are left out of the gap. Our DFT code has no PAW file of Eu, Gd or Yb with 4f in the core, so VASP calculated these cells. The undoped ones are our DFT code's. The blank's layer has as many cations as this one. What HSE06 adds to the blank is taken from a blank with eight. No cell was tested for whether bonds still join the silica to the hafnia.", "check_against_measurements": "At this dose the method failed its check. With La, Al and Y, mean shifts from the blank were 0.165 V off, where predicting no shift gives 0.166, though the three came out in the measured order. From the stack with no layer, which wasn't the check's zero, they were 0.05 V off. The measured values were interpolated or scaled from other doses, and the other elements and quantities are unchecked at this one. No measured shift was compared for Ce. No measured shift was compared for Yb.", "limits": "There is no silicon channel, gate metal or fixed charge, and the layer was put at the interface by hand. The potentials have no explicit long-range electrostatics. PET-MAD's energies favour large dipoles more than r²SCAN's do, so it probably exaggerates differences between layers. The slab's free faces can set its gap. The melt's height is fixed by an assumed volume for each oxide, which the added thickness mostly repeats.", "note": "This is one small glass. Its step scatters from glass to glass by 0.6 to 1.2 V, depending on the layer, so only the mean of many is a prediction. A state's shares are of its weight inside VASP's PAW spheres, and another division would give other shares.", "zero_of_the_shifts": "The blank only adds HfO₂ to HfO₂, which should shift nothing, yet its vacuum step lies 0.21 ± 0.05 V from that of the stack with no layer, for an unknown cause. So the zero of these shifts is unsure by about that much, and those from the blank were mostly more negative than the measured ones.", "threshold_shift_of_all_cells_V": {"mean": -0.228, "standard_error": 0.074, "cells": 122, "mean_from_the_stack_with_no_layer": -0.015}, "r2SCAN": {"vacuum_step_hafnia_less_silica_eV": -1.696, "slab_gap_eV": 1.834, "highest_filled_state_shares": {"O": 0.94, "Si": 0.0, "Hf": 0.02, "Ce": 0.0, "Yb": 0.03}, "lowest_empty_state_shares": {"O": 0.01, "Si": 0.0, "Hf": 0.0, "Ce": 0.99, "Yb": 0.0}, "threshold_shift_V": 0.889, "largest_force_left_eV_per_angstrom": 0.218, "dopants": {"Ce": {"effective_coordination_number": 2.99, "oxygen_bond_angstrom": 2.089, "share_of_its_oxygens_on_Si": 0.29, "share_of_its_oxygens_on_Hf": 0.71}, "Yb": {"effective_coordination_number": 5.15, "oxygen_bond_angstrom": 2.175, "share_of_its_oxygens_on_Si": 0.27, "share_of_its_oxygens_on_Hf": 0.73}}, "Si_O_Si_bridges": 43, "oxygens_on_one_Si": 10, "O_O_bonds": 0}, "HSE06_on_that_structure": {"slab_gap_eV": 3.601}, "structure_from_the_learned_potentials": {"cell_angstrom": [10.5, 10.5, 28.0], "elements": "O Si Si O O Si Si O O Si O O Si O O O O O Si O O O O O O O O O Si O O Si O O O Si Si O O O Si O O O Si O O Si O O Si Si Si O Si O O O O Si O O Si Si Si O Si Si O O O O Hf Hf O Hf Hf O O O Hf Hf O O O O O O O O O O Hf O O O Hf Hf Hf O O O O O O Hf O Hf O O O O O O O O O Hf Hf Hf O O O Hf O O O Hf O O Hf Hf Hf O O Hf O O Hf O O Hf O Hf Ce O Ce O O Yb O O O O Yb", "tags": "10001011111010010011000010101010111011110000100001011100011010100010011012111211221212221212222112122111222112121122222121111112121121222211112211111111111", "positions_angstrom": [[10.255, 0.037, 10.062], [2.773, 7.508, 6.122], [5.548, 6.995, 6.926], [3.584, 1.217, 7.867], [2.796, 1.646, 10.3], [3.217, 6.475, 8.632], [10.166, 5.004, 10.668], [3.066, 4.662, 12.253], [4.709, 10.229, 9.824], [6.144, 9.919, 10.564], [8.94, 0.582, 12.408], [2.497, 7.604, 7.721], [3.512, 0.88, 14.338], [8.548, 8.969, 5.964], [0.393, 4.509, 6.7], [0.239, 9.096, 12.249], [6.854, 7.806, 7.438], [10.115, 5.268, 9.063], [4.042, 1.172, 9.421], [3.039, 6.493, 10.211], [9.142, 8.653, 8.534], [6.147, 5.694, 6.164], [2.276, 0.732, 5.734], [8.913, 0.657, 7.501], [0.939, 1.232, 12.219], [10.33, 0.14, 5.357], [3.364, 2.176, 13.397], [8.212, 4.478, 7.408], [10.311, 0.188, 11.723], [4.796, 1.503, 5.584], [8.833, 4.382, 11.325], [2.027, 4.667, 6.654], [0.821, 3.959, 10.988], [4.624, 9.759, 16.996], [7.727, 2.599, 9.263], [0.05, 9.358, 8.954], [6.23, 3.316, 9.415], [9.626, 1.339, 15.414], [6.198, 0.101, 12.049], [2.03, 7.303, 12.326], [6.69, 4.342, 6.865], [7.545, 0.778, 5.24], [4.416, 7.71, 5.97], [2.776, 3.269, 6.244], [5.881, 9.91, 13.509], [5.593, 3.934, 8.007], [2.401, 5.958, 5.686], [9.656, 5.201, 7.516], [9.346, 6.672, 6.905], [7.056, 3.529, 13.066], [8.824, 0.057, 5.969], [3.192, 6.186, 11.8], [0.751, 7.788, 11.378], [0.938, 8.302, 9.85], [1.202, 10.078, 6.062], [2.55, 5.073, 8.142], [4.798, 6.534, 8.286], [10.31, 6.486, 11.355], [5.188, 2.216, 9.887], [6.364, 1.635, 5.998], [6.345, 4.418, 10.572], [6.475, 1.238, 7.58], [7.339, 4.599, 11.864], [3.366, 1.736, 6.351], [7.773, 1.135, 8.563], [0.888, 9.844, 7.652], [6.089, 7.372, 12.174], [8.456, 7.984, 7.23], [6.737, 3.186, 5.752], [4.604, 6.768, 12.297], [7.362, 10.498, 9.654], [1.851, 8.677, 5.468], [8.079, 3.545, 18.635], [4.564, 2.272, 22.334], [2.237, 0.187, 15.072], [9.687, 6.185, 16.999], [1.082, 8.622, 18.721], [2.812, 1.124, 22.758], [4.203, 1.581, 18.135], [6.265, 9.975, 19.039], [2.81, 10.19, 21.23], [6.316, 10.188, 21.229], [2.557, 7.204, 15.44], [4.563, 3.525, 20.752], [6.4, 7.478, 18.918], [6.315, 8.815, 22.699], [9.813, 8.814, 22.71], [8.074, 8.777, 20.747], [4.297, 1.46, 15.664], [2.811, 6.376, 22.759], [4.706, 7.052, 17.16], [4.563, 0.8, 20.943], [9.811, 4.934, 21.235], [8.063, 6.053, 20.939], [6.314, 1.123, 22.757], [1.424, 1.84, 17.556], [7.98, 8.797, 18.559], [4.563, 7.523, 22.331], [4.71, 3.364, 18.643], [1.055, 8.777, 20.747], [8.065, 3.527, 20.75], [9.824, 9.953, 19.09], [6.153, 5.507, 15.278], [7.14, 6.158, 12.272], [1.062, 0.804, 20.941], [2.81, 4.936, 21.237], [4.562, 6.05, 20.944], [0.912, 3.55, 18.558], [4.504, 4.325, 16.911], [6.314, 3.565, 22.705], [2.786, 9.947, 19.026], [8.065, 0.804, 20.938], [6.572, 2.258, 18.332], [9.98, 7.428, 18.503], [1.062, 3.526, 20.754], [2.809, 8.816, 22.698], [6.313, 6.375, 22.757], [8.065, 2.27, 22.332], [6.313, 4.937, 21.234], [6.43, 6.1, 17.268], [4.564, 8.775, 20.747], [6.306, 4.761, 19.031], [2.65, 7.387, 18.616], [6.095, 0.788, 16.929], [6.722, 2.474, 15.705], [9.609, 2.302, 18.344], [9.804, 4.722, 19.161], [8.065, 7.523, 22.33], [0.896, 4.94, 17.093], [9.809, 3.563, 22.708], [9.969, 0.699, 17.172], [2.864, 0.463, 17.126], [1.06, 7.524, 22.331], [7.94, 7.414, 16.965], [9.81, 6.371, 22.759], [9.813, 10.185, 21.232], [9.813, 1.12, 22.76], [1.06, 6.051, 20.943], [4.624, 8.5, 18.592], [10.325, 7.221, 15.438], [0.995, 9.679, 16.983], [2.169, 2.741, 11.777], [2.813, 3.565, 22.71], [1.062, 2.27, 22.337], [1.323, 8.449, 14.676], [2.814, 4.35, 19.009], [5.401, 3.764, 14.774], [6.662, 0.154, 14.7], [6.259, 8.305, 10.829], [8.129, 1.617, 14.016], [8.006, 10.38, 17.191], [6.287, 8.352, 13.446], [8.175, 4.796, 17.066], [4.269, 10.101, 13.672], [2.933, 5.884, 17.122]]}, "structure_after_r2SCAN": {"cell_angstrom": [10.5, 10.5, 28.0], "elements": "O Si Si O O Si Si O O Si O O Si O O O O O Si O O O O O O O O O Si O O Si O O O Si Si O O O Si O O O Si O O Si O O Si Si Si O Si O O O O Si O O Si Si Si O Si Si O O O O Hf Hf O Hf Hf O O O Hf Hf O O O O O O O O O O Hf O O O Hf Hf Hf O O O O O O Hf O Hf O O O O O O O O O Hf Hf Hf O O O Hf O O O Hf O O Hf Hf Hf O O Hf O O Hf O O Hf O Hf Ce O Ce O O Yb O O O O Yb", "tags": "10001011111010010011000010101010111011110000100001011100011010100010011012111211221212221212222112122111222112121122222121111112121121222211112211111111111", "positions_angstrom": [[10.224, 0.069, 10.022], [2.773, 7.508, 6.122], [5.548, 6.995, 6.926], [3.584, 1.217, 7.867], [2.73, 1.762, 10.213], [3.217, 6.475, 8.632], [10.121, 5.1, 10.669], [3.054, 4.729, 12.328], [4.655, 10.283, 9.84], [6.099, 9.975, 10.554], [8.88, 0.669, 12.351], [2.497, 7.604, 7.721], [3.452, 1.012, 14.156], [8.548, 8.969, 5.964], [0.393, 4.509, 6.7], [0.194, 9.183, 12.207], [6.854, 7.806, 7.438], [10.115, 5.268, 9.063], [4.011, 1.227, 9.418], [3.031, 6.475, 10.211], [9.142, 8.653, 8.534], [6.147, 5.694, 6.164], [2.276, 0.732, 5.734], [8.913, 0.657, 7.501], [0.896, 1.315, 12.137], [10.33, 0.14, 5.357], [3.436, 2.238, 13.125], [8.212, 4.478, 7.408], [10.249, 0.274, 11.666], [4.796, 1.503, 5.584], [8.802, 4.453, 11.323], [2.027, 4.667, 6.654], [0.814, 4.118, 11.022], [4.339, 10.072, 16.764], [7.717, 2.6, 9.273], [0.05, 9.358, 8.954], [6.223, 3.328, 9.406], [9.462, 1.706, 15.178], [6.144, 0.181, 12.036], [1.976, 7.357, 12.281], [6.69, 4.342, 6.865], [7.545, 0.778, 5.24], [4.416, 7.71, 5.97], [2.776, 3.269, 6.244], [5.776, 9.988, 13.48], [5.593, 3.934, 8.007], [2.401, 5.958, 5.686], [9.656, 5.201, 7.516], [9.346, 6.672, 6.905], [6.923, 3.64, 12.949], [8.824, 0.057, 5.969], [3.151, 6.245, 11.811], [0.707, 7.849, 11.36], [0.958, 8.336, 9.844], [1.202, 10.078, 6.062], [2.55, 5.073, 8.142], [4.798, 6.534, 8.286], [10.202, 6.596, 11.332], [5.169, 2.252, 9.912], [6.364, 1.635, 5.998], [6.336, 4.511, 10.484], [6.475, 1.238, 7.58], [7.291, 4.709, 11.787], [3.366, 1.736, 6.351], [7.773, 1.135, 8.563], [0.888, 9.844, 7.652], [6.037, 7.452, 12.176], [8.456, 7.984, 7.23], [6.737, 3.186, 5.752], [4.56, 6.837, 12.308], [7.336, 10.509, 9.652], [1.851, 8.677, 5.468], [7.794, 3.902, 18.333], [4.292, 2.696, 22.002], [2.091, 0.465, 14.843], [9.441, 6.498, 16.888], [0.808, 8.997, 18.425], [2.54, 1.547, 22.426], [3.919, 1.944, 17.914], [6.004, 10.371, 18.718], [2.538, 10.613, 20.899], [6.044, 10.612, 20.897], [2.413, 7.426, 15.087], [4.291, 3.949, 20.42], [6.163, 7.881, 18.603], [6.043, 9.239, 22.367], [9.541, 9.238, 22.378], [7.802, 9.201, 20.416], [4.142, 1.713, 15.468], [2.539, 6.8, 22.427], [4.447, 7.333, 16.932], [4.291, 1.224, 20.611], [9.539, 5.358, 20.903], [7.791, 6.477, 20.607], [6.042, 1.547, 22.425], [1.169, 2.205, 17.295], [7.758, 9.151, 18.263], [4.291, 7.946, 21.999], [4.438, 3.735, 18.336], [0.783, 9.2, 20.416], [7.793, 3.951, 20.418], [9.597, 10.37, 18.799], [5.891, 5.778, 15.04], [7.11, 6.256, 12.226], [0.79, 1.228, 20.61], [2.538, 5.36, 20.905], [4.29, 6.474, 20.612], [0.649, 3.912, 18.268], [4.15, 4.57, 16.568], [6.042, 3.988, 22.373], [2.49, 10.322, 18.743], [7.793, 1.227, 20.607], [6.286, 2.64, 18.082], [9.665, 7.847, 18.319], [0.79, 3.949, 20.423], [2.537, 9.24, 22.367], [6.041, 6.799, 22.426], [7.793, 2.694, 22.001], [6.041, 5.36, 20.902], [6.218, 6.482, 16.955], [4.292, 9.199, 20.416], [6.03, 5.153, 18.698], [2.351, 7.764, 18.266], [5.869, 1.081, 16.756], [6.517, 2.714, 15.495], [9.354, 2.71, 18.071], [9.53, 5.152, 18.818], [7.792, 7.946, 21.998], [0.637, 5.266, 16.808], [9.537, 3.986, 22.377], [9.748, 1.085, 16.942], [2.623, 0.836, 16.907], [0.788, 7.947, 22.0], [7.729, 7.758, 16.685], [9.538, 6.795, 22.428], [9.541, 10.608, 20.901], [9.541, 1.543, 22.428], [0.788, 6.475, 20.612], [4.356, 8.82, 18.307], [10.212, 7.588, 15.423], [0.742, 10.065, 16.706], [2.111, 2.82, 11.695], [2.541, 3.989, 22.378], [0.79, 2.693, 22.005], [1.153, 8.768, 14.523], [2.547, 4.745, 18.708], [5.156, 3.989, 14.535], [6.486, 0.317, 14.65], [6.202, 8.37, 10.83], [7.893, 1.786, 13.838], [7.807, 10.747, 16.966], [6.227, 8.443, 13.446], [7.912, 5.15, 16.787], [4.157, 10.153, 13.607], [2.671, 6.2, 16.807]]}, "run_times": ["melt and quench of 2 cells with the learned potential PET-MAD, 64 runs (155 atoms): 1,972 to 4,486 s each on 4 vCPUs (AMD EPYC, Intel Xeon).", "r²SCAN relaxation in VASP, 128 runs (155 atoms): 1,279 to 12,850 s each on 16 vCPUs (AMD EPYC, Intel Xeon).", "HSE06 single point in VASP, 4 runs (155 atoms): 1,274 to 2,523 s each on 16 vCPUs (AMD EPYC, Intel Xeon)."]}